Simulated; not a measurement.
{"formula": "TiFe4Ga", "space_group": "F-43m", "property": "orbital make-up of the electronic states", "method": {"name": "r²SCAN, with Löwdin's projections of the states", "program": "our DFT code", "known_error": "In our tests on 61 crystals, our DFT code and VASP agreed within 0.05 eV on a centre and 1 point on a share nine times in ten, but another choice of orbitals often changes a share by 10 to 60% of itself, and typically moves a centre by 0.1 eV, or by 0.3 for an early metal's d and 0.7 for a metal's p."}, "notes": ["Our DFT code projects the states on free atoms' orbitals, made orthogonal by Löwdin's method, and our own script averages over energy, so counts and shares are approximate.", "A shell's centre is the mean energy of the middle 80% of its filled states, over all its element's atoms, and its marks are the means around their 10% and 90% points. Its count includes its share of the bonds, so a formally empty shell has one too.", "Energies are from the Fermi level, and states are counted down to −12 eV, or −17 for Ti 3d, Ga 4s and Ga 4p. A shell may have gaps between its marks, so its centre is a mean and needn't be a level. Weight in a distant band can pull a mark far out, and the centre too.", "Densities of states are of both spins, and are converged to about 5%, except beside narrow peaks and in dips. Those at the Fermi level are averaged over about 0.1 eV, so beside a steep edge they take in its tail.", "The rest of the states lies in shells that aren't named, such as most elements' outer s, or in no orbital, as between the atoms. Most metals' empty p shells aren't projected on, so their neighbours' counts and shares take in part of that weight.", "The remaining notes are on the crystal's structure and ground state.", "r²SCAN puts the magnetic metals Cr, Fe and Co too low in energy beside many of their compounds, so one that has been made can seem unstable, most of all where that element is among its competing phases.", "r²SCAN can give a metal moments that are too large, or that the real one lacks, and can choose the wrong order."], "structure": {"cell": {"a": 6.741}, "sites": [["Ti", "4a", 0, 0, 0], ["Fe", "16e", 0.6244, 0.6244, 0.6244], ["Ga", "4c", 0.25, 0.25, 0.25]], "relaxed_in": "r²SCAN", "starting_structure": "a calculated one from the Alexandria database"}, "values": {"filled_shells": {"Ti 3d": {"electrons_per_atom": 2.9, "centre_eV": -1.83, "lower_mark_eV": -4.4, "upper_mark_eV": -0.3}, "Fe 3d": {"electrons_per_atom": 6.8, "centre_eV": -2.4, "lower_mark_eV": -4.3, "upper_mark_eV": -0.7}, "Ga 4s": {"electrons_per_atom": 1.3, "centre_eV": -7.32, "lower_mark_eV": -8.8, "upper_mark_eV": -2.8}, "Ga 4p": {"electrons_per_atom": 2.7, "centre_eV": -3.68, "lower_mark_eV": -5.9, "upper_mark_eV": -1.2}}, "states_at_the_fermi_level_per_eV_per_atom": 0.45, "mean_states_per_eV_per_atom_in_ranges_from_the_fermi_level": {"−1.5 to 0 eV": 1.16, "−0.3 to 0 eV": 0.76, "0 to 0.3 eV": 0.42, "0 to 1.5 eV": 0.6}, "shares_at_the_fermi_level_percent": {"Fe 3d": 61, "Ti 3d": 13, "Ga 4p": 10, "Ga 4s": 1, "the rest": 15}, "states_at_the_fermi_level_per_eV_per_atom_of_its_element": {"Ti 3d": 0.33, "Fe 3d": 0.41, "Ga 4s": 0.031, "Ga 4p": 0.27}}, "ground_state": {"method": "r²SCAN", "program": "our DFT code", "energy_above_hull_meV_per_atom": 76, "magnetic_order": "ferrimagnetic"}, "notes_on_the_results": {"notes": ["Within 1.5 eV of the Fermi level the density of states, per eV and atom and averaged over about 0.1 eV, is highest (1.97) at −1.40 eV. It stays above half of that from −2.88 to −0.88 eV, which reaches beyond those 1.5 eV. Within 1.5 eV of the Fermi level it is lowest (0.39) at +0.55 eV."]}, "run_times": {"this_property": ["Our DFT code, r²SCAN single point with density of states (6 atoms, 9×9×9 k-mesh, 17×17×17 k-mesh for the density of states, spin-polarised): 65 s on 4 vCPUs (AMD EPYC)."]}}